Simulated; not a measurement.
{"formula": "KSbBr2F4", "space_group": "P4_2/m", "property": "band gap", "method": {"name": "HSE06, without phonons or spin–orbit coupling, but for the values that name the coupling", "program": "dft"}, "notes": ["The change that spin–orbit coupling makes to the gap is from HSE06 made self-consistent with it."], "structure": {"cell": {"a": 6.196, "c": 10.94}, "sites": [["K", "2e", 0, 0, 0.25], ["Sb", "2c", 0, 0.5, 0], ["Br", "4j", 0.2979, 0.2282, 0], ["F", "8k", 0.1441, 0.664, 0.1247]], "relaxed_in": "r²SCAN", "starting_structure": "a calculated one, made by putting other elements into a structure from the Materials Project or the Crystallography Open Database and relaxing it with the learned potential PET-OMat"}, "values": {"band_gap_eV": 4.12, "gap_type": "indirect", "valence_top_at": "A", "conduction_bottom_at": "Γ", "least_direct_gap_eV": 4.33, "least_direct_gap_at": "Γ", "band_gap_with_spin_orbit_eV": 4.06, "least_direct_gap_with_spin_orbit_eV": 4.28}, "ground_state": {"method": "r²SCAN", "program": "dft", "energy_above_hull_meV_per_atom": 26, "band_gap_eV": 3.31, "band_gap_with_spin_orbit_eV": 3.25, "magnetic_order": "none"}, "notes_on_the_results": {"on_the_method": {"known_error": "In our tests on ten ionic halides to which it gave 4 to 6 eV, HSE06 was 1.1 to 2.6 eV narrower than the measured band gap."}}, "run_times": {"this_property": ["HSE06 single point with band energies, 2 runs (16 atoms): 16 s (8 k-points, bands at 1 k-point) and 30 s (18 k-points, bands at 4 k-points) on 16 vCPUs (Intel Xeon).", "HSE06+SOC single point with band energies (16 atoms, 8 k-points, bands at 1 k-point): 97 s on 16 vCPUs (Intel Xeon).", "Together these used 38 vCPU-minutes."]}}